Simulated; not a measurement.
{"formula": "SnS2", "space_group": "P-3m1", "property": "dielectric response", "method": {"name": "r²SCAN perturbation theory for the field, and r²SCAN+rVV10 finite displacements for the vibrations, at 0 K", "program": "dft", "known_error": "In our tests against measurements, in r²SCAN, electronic permittivities of main-group and closed-shell compounds were typically 4% too high (65 crystals), and static ones under 20 were 4% off (85, mostly measured at room temperature)."}, "notes": ["The indices and the reflectance, at normal incidence, hold well below the gap and above the vibrations, and the polarisability is by Clausius and Mossotti's relation. A single permittivity is a mean over directions, and the single index and the reflectance follow from the mean electronic permittivity. The principal indices are listed lowest first, and the birefringence is their spread.", "Tensors have x along a and y in the plane of a and b, and a Born tensor is that of the atom at its site's listed position, with a row for each direction of the field.", "The listed frequencies are harmonic, at Γ and transverse, with each degenerate set given once. Stability away from Γ wasn't calculated.", "The values leave out spin–orbit coupling.", "The remaining notes are on the crystal's structure and ground state.", "The gap in r²SCAN+rVV10 is typically 20 to 30% too narrow, by our tests."], "structure": {"cell": {"a": 3.661, "c": 5.965}, "sites": [["Sn", "1a", 0, 0, 0], ["S", "2d", "1/3", "2/3", 0.2455]], "relaxed_in": "r²SCAN+rVV10", "starting_structure": "a calculated one from the Materials Project"}, "values": {"static_permittivity": 13.1, "electronic_permittivity": 6.72, "ionic_permittivity": 6.43, "refractive_index": 2.59, "principal_refractive_indices": [2.275, 2.737, 2.737], "birefringence": 0.462, "reflectance_below_the_gap": 0.197, "electronic_polarisability_Å3_per_formula_unit": 10.8, "static_permittivity_tensor": [[16.9, 0, 0], [0, 16.9, 0], [0, 0, 5.64]], "electronic_permittivity_tensor": [[7.49, 0, 0], [0, 7.49, 0], [0, 0, 5.18]], "born_charges_e": [{"site": "Sn", "mean": 3.86, "tensor": [[4.89, 0, 0], [0, 4.89, 0], [0, 0, 1.79]]}, {"site": "S", "mean": -1.93, "tensor": [[-2.45, 0, 0], [0, -2.45, 0], [0, 0, -0.9]]}], "infrared_active_frequencies_cm-1": [208, 344], "permittivity_that_each_adds": [6.27, 0.15], "other_optical_frequencies_cm-1": [210, 318], "highest_polar_longitudinal_frequency_cm-1": 359}, "measured": ["The measured highest infrared-active phonon that isn't an LO mode is 339 cm⁻¹, at room temperature, by far-infrared reflectivity, on a single crystal (Mitrinovic, Fizika, 1978).", "A measured frequency includes anharmonicity, which a harmonic one leaves out, and a mode that the measurement doesn't see can lie higher.", "Measured: electronic permittivity 5.7 (along c, infrared reflectivity).", "Measured: electronic permittivity 5.7 (along c).", "Measured: electronic permittivity 7.6 (in the basal plane, infrared reflectivity).", "Measured: refractive index 2.72 (CdI2 type, single crystal, at 2100 nm, in the basal plane, 300 K, reflectivity).", "Measured: refractive index 2.85 (at 589 nm, middle principal value).", "Measured: refractive index 2.85 (in the basal plane).", "Measured: size of the birefringence 0.69 (CdI2 type, single crystal, at 690 nm).", "Measured: static permittivity 6.2 (along c).", "Measured: static permittivity 17.8 (in the basal plane).", "Measured: static permittivity 17.8 (in the basal plane, infrared reflectivity)."], "ground_state": {"method": "r²SCAN+rVV10", "program": "dft", "energy_above_hull_meV_per_atom": 0, "magnetic_order": "none"}, "notes_on_the_results": {"notes": ["Of the 6.43 that the ions add to the mean permittivity, 6.27 comes from the vibration at 208 cm⁻¹ (kinetic energy 65% S and 35% Sn). The polar vibrations' mean frequency, weighted by what each adds and taken over inverse squares, is 210 cm⁻¹.", "The lowest optical vibration's kinetic energy is 65% S and 35% Sn, and the highest one's 65% S and 35% Sn.", "The structure's symmetry forbids piezoelectricity."]}, "run_times": {"this_property": ["r²SCAN+rVV10 finite-difference Γ-point phonons with their ground state (3 atoms, 243 k-points): 32 s on 4 vCPUs (AMD EPYC).", "r²SCAN DFPT permittivity and Born charges with their ground state (3 atoms, 243 k-points, 400-point k-mesh for the field's response in a reduced basis): 43 s on 4 vCPUs (AMD EPYC).", "Together these used 5.0 vCPU-minutes."]}}